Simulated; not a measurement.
{"formula": "Rb2AgInCl6", "space_group": "Fm-3m", "property": "refractive index and optical absorption", "method": {"name": "r²SCAN+rVV10 by independent particles, moved to HSE06's gap, without excitons, local fields, phonons or spin–orbit coupling", "program": "dft", "known_error": "In our tests on 54 crystals with direct gaps over 1.2 eV, it missed the refractive index measured below the gap by 3% on average, while Abbe numbers were about a quarter too high, and absorption near the edge was often only half the measured."}, "notes": ["The onsets share the error of HSE06's gap. In our tests on 80 compounds of Cu or Ag, HSE06 missed the measured gap by 0.35 eV on average, and was usually too narrow.", "The remaining notes are on the crystal's structure and ground state.", "r²SCAN+rVV10 puts Cu's and Ag's filled d levels too high, so such a compound's gap is typically 1 to 2 eV too narrow, and can close."], "caution": "Some of these results are doubtful; see the notes after them.", "values": {"refractive_index_at_long_wavelengths": 1.81, "electronic_permittivity": 3.29, "refractive_index_at_589_nm": 1.87, "abbe_number": null, "onset_of_direct_absorption_at_1_per_μm_eV": 3.07, "onset_above_band_gap_eV": 0.74, "onset_of_direct_absorption_at_10_per_μm_eV": 4.25, "direct_absorption_at_589_nm_per_μm": 0, "efficiency_of_an_ideal_solar_cell_0.5_μm_thick_by_direct_absorption_percent": 5.4}, "structure": {"cell": {"a": 10.332}, "sites": [["Rb", "8c", 0.25, 0.25, 0.25], ["Ag", "4a", 0, 0, 0], ["In", "4b", 0.5, 0.5, 0.5], ["Cl", "24e", 0.2567, 0, 0]], "relaxed_in": "r²SCAN+rVV10", "starting_structure": "a calculated one from the Materials Project"}, "ground_state": {"method": "r²SCAN+rVV10", "program": "dft", "energy_above_hull_meV_per_atom": 1, "magnetic_order": "none"}, "notes_on_the_results": {"notes": ["Every transition is moved up by 0.82 eV, which makes the least direct gap 2.33 eV, as in HSE06. That is also its band gap.", "The transition across r²SCAN+rVV10's least direct gap, at Γ, is forbidden or nearly so: its Kane energy 2|p|²/m is under 0.01 eV. The first transition at that point whose mean Kane energy is 1 eV or more lies 1.70 eV higher.", "Direct absorption that is under 1 per μm, but can still matter in a thick piece, begins at the least direct gap of 2.33 eV.", "Up to 9 eV, the mean ε₂, smoothed by 0.1 eV, has peaks of 2.3 at 4.8 eV and 2.3 at 6.7 eV.", "The index rises by 0.0515 from 656 to 486 nm, for an Abbe number of 16.8, which doesn't count, since the crystal absorbs at or near those wavelengths.", "Sunlight (AM1.5G) offers 8.5 mA/cm² above the band gap of 2.33 eV, of which a film 500 nm thick on a mirror, with no reflection at its front, absorbs 2.9. With only the radiative loss of a perfect absorber with that gap, a film's efficiency would be 5.4%."]}, "run_times": {"this_property": ["HSE06 single point (10 atoms, 4×4×4 k-mesh): 13 s on 16 vCPUs (AMD EPYC).", "r²SCAN+rVV10 single point with independent-particle optics (10 atoms, 4×4×4 k-mesh, 96 bands, k·p interpolation between the k-points): 24 s on 4 vCPUs (Intel Xeon).", "r²SCAN+rVV10 single point with independent-particle optics (10 atoms, 4×4×4 k-mesh, 1 k-point for the optics, 19 empty bands): 17 s on 4 vCPUs (AMD EPYC).", "Together these used 6.2 vCPU-minutes."]}}